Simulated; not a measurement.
{"formula": "HfFe4Ga", "space_group": "F-43m", "property": "optical response and colour of a metal", "method": {"name": "r²SCAN", "program": "dft", "known_error": "In our tests on 21 metals, its reflectance near 633 nm missed the measured one by 4 percentage points in the median, but by 19 to 28 in copper, TiN and AuAl₂, and in an earlier test by 38 in VN."}, "notes": ["The spectrum is that of independent particles, without local fields or spin–orbit coupling. The free electrons' damping isn't calculated, but taken as 0.1 eV. The transitions between bands are smeared by 0.1 eV, and their lifetimes, which would smooth peaks and dips, are left out.", "A reflectance is a flat surface's at normal incidence, and the colour is that of its mirror reflection in daylight. They and ε are means over polarisations. The film is free-standing and has that mean ε, and the sunlight is AM1.5G. The sphere is far smaller than the wavelength, and a value for a range is a mean over photon energy.", "These are the figures of the magnetic order that is given, and can change much with that order. The plasma energy and colour can be far off if the moments are false.", "The lowest plasmon is taken as the first energy at which ε₁ rises through zero with an ε₂ under 2, or under 5 if that zero is sharp. The strongest peak of energy loss can lie far higher. Over 8 eV ε₁ often grazes zero, so the plasmon can be many eV wide, and another zero could have counted. Its energy hasn't been tested against measurement.", "The remaining notes are on the crystal's structure and ground state.", "r²SCAN puts the magnetic metals Cr, Fe and Co too low in energy beside many of their compounds, so one that has been made can seem unstable, most of all where that element is among its competing phases.", "r²SCAN can give a metal moments that are too large, or that the real one lacks, and can choose the wrong order."], "values": {"unscreened_plasma_energy_of_free_electrons_eV": 3.29, "lowest_plasmon_eV": 16.69, "interband_onset_eV": null, "reflectance_percent": {"450 nm": 50, "550 nm": 55, "633 nm": 55, "650 nm": 55}, "permittivity_at_633_nm": {"ε1": 1.1, "ε2": 23}, "interband_ε2": {"0.5 eV": 87, "0.75 eV": 77, "1 eV": 46, "1.25 eV": 29, "1.5 eV": 29, "2 eV": 23, "3 eV": 15, "5 eV": 9.2}, "colour_CIELAB": {"L*": 79, "a*": 1, "b*": 4, "C*": 4}, "sunlight_absorbed_by_an_opaque_piece_percent": 40, "daylight_through_a_10_nm_film_percent": 22, "absorption_of_a_small_sphere_in_water_um2_per_um3": {"400 to 700 nm": 14, "700 to 1350 nm": 4.8}, "mean_interband_ε2_from_800_to_2500_nm": 53}, "structure": {"cell": {"a": 6.869}, "sites": [["Hf", "4a", 0, 0, 0], ["Fe", "16e", 0.6253, 0.6253, 0.6253], ["Ga", "4c", 0.25, 0.25, 0.25]], "relaxed_in": "r²SCAN", "starting_structure": "a calculated one from the Alexandria database"}, "ground_state": {"method": "r²SCAN", "program": "dft", "energy_above_hull_meV_per_atom": 88, "magnetic_order": "ferrimagnetic"}, "notes_on_the_results": {"notes": ["The mean ε₁ first rises through zero at 0.38 eV, but with an ε₂ of 102 that is too damped to count as a plasmon. The lowest zero that is sharp, or has little loss, is the plasmon at 16.69 eV.", "The mean ε₂ of the transitions between bands is already over 1 at 0.3 eV, the lowest energy that is looked at, so no onset is given. A clear window, in which it stays under 1 just above the plasmon, is looked for only where the plasmon lies under 5 eV.", "The absorption of a small sphere of it in water has no strong, clear peak between 0.5 and 5 eV, but rises to 58 μm² per μm³ by 5 eV. The sphere's plasmon needs ε₁ near −3.5 and a small ε₂."]}, "run_times": {"this_property": ["r²SCAN single point with independent-particle optics (6 atoms, 10×10×10 k-mesh, 107 bands, k·p interpolation between the k-points, spin-polarised): 78 s on 4 vCPUs (AMD EPYC)."]}}